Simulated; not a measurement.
{"material": "amorphous Al₅₀Si₅₀ oxynitride with 10% N", "nominal_atomic_percent": {"Al": 18.75, "N": 6.25, "O": 56.25, "Si": 18.75}, "how_its_cells_were_made": "The learned potential PET-MAD-S 1.6 cooled 6 melts of about 96 atoms (starting temperature 3900 to 4400 K) at 86 to 98 K/ps, with its pressure corrected to DFT's, to 45% of their starting temperature, and then to 300 K in a few ps. VASP, in r²SCAN+rVV10 without spin, then relaxed each glass's atoms and volume at 0 K. Springs kept the hot anions from pairing. So fast a quench leaves more disorder than a real glass has, and the composition may really crystallise or unmix.", "cell": "Number 4 of 6. One cell's values scatter about the glass's.", "atoms_in_the_cell": {"Al": 18, "N": 6, "O": 54, "Si": 18}, "structure": {"method": "A learned potential's quench, last relaxed in r²SCAN+rVV10 by our DFT code.", "cubic_cell_side_angstrom": 10.638, "positions_angstrom": {"Al": [[2.21, 2.44, 6.51], [3.46, 3.85, 9.22], [7.93, 6.69, 2.23], [1.61, 7.68, 7.28], [8.64, 9.23, 0.61], [2.94, 4.18, 1.77], [4.03, 5.27, 6.81], [7.35, 1.28, 1.95], [4.64, 9.49, 1.77], [2.39, 7.57, 0.94], [7.29, 2.31, 4.98], [2.82, 10.42, 10.17], [5.01, 0.7, 6.67], [6.31, 10.37, 9.94], [7.55, 1.45, 7.83], [4.09, 1.45, 1.1], [7.47, 9.48, 6.92], [3.3, 1.28, 3.77]], "N": [[8.59, 5.13, 1.48], [1.76, 10.09, 8.76], [9.07, 8.1, 1.97], [3.3, 0.98, 7.1], [0.71, 1.28, 6.75], [4.6, 10.36, 0.06]], "O": [[3.22, 5.34, 5.31], [1.9, 0.33, 4.22], [8.58, 2.4, 1.7], [7.66, 6.01, 4.07], [7.71, 7.9, 7.53], [0.84, 6.47, 6.37], [0.32, 3.15, 1.43], [4.46, 5.22, 8.73], [9.31, 5.09, 5.92], [10.13, 6.48, 3.78], [7.84, 6.33, 9.67], [0.38, 2.3, 9.51], [8.78, 2.64, 7.99], [10.09, 10.23, 5.09], [8.94, 1.97, 5.37], [0.83, 8.65, 3.55], [5.16, 6.02, 3.64], [4.5, 2.67, 10.0], [3.83, 0.24, 2.42], [3.01, 3.74, 7.52], [9.98, 9.63, 10.22], [1.62, 9.27, 6.22], [0.98, 6.91, 1.64], [8.68, 0.15, 7.19], [6.56, 3.74, 4.35], [6.81, 1.51, 9.49], [6.4, 1.87, 6.5], [4.78, 0.43, 4.85], [5.49, 7.57, 8.97], [0.23, 4.34, 7.93], [1.97, 4.67, 3.09], [6.18, 10.39, 7.89], [5.93, 9.37, 2.91], [3.31, 7.02, 7.5], [6.98, 1.04, 3.68], [1.04, 3.95, 5.57], [3.9, 7.84, 1.93], [9.38, 4.2, 9.94], [4.16, 5.32, 1.33], [5.7, 5.45, 6.18], [6.86, 9.59, 5.34], [0.67, 7.75, 8.77], [7.37, 8.87, 9.93], [5.9, 2.04, 1.23], [6.77, 4.09, 10.25], [2.29, 1.33, 0.34], [3.49, 2.62, 2.31], [7.49, 10.57, 0.89], [2.97, 2.73, 4.85], [1.81, 9.14, 0.36], [2.29, 3.87, 10.64], [9.54, 3.96, 3.58], [3.1, 7.01, 10.13], [6.35, 6.92, 1.51]], "Si": [[0.96, 9.78, 4.67], [10.56, 7.6, 2.66], [2.33, 4.26, 4.57], [9.45, 3.7, 1.98], [0.2, 5.04, 6.49], [4.09, 6.8, 8.94], [8.12, 4.99, 10.51], [1.88, 0.1, 7.24], [6.08, 2.68, 10.38], [1.21, 2.59, 0.21], [9.18, 5.34, 4.34], [6.1, 10.32, 4.16], [7.12, 7.57, 8.97], [4.94, 6.49, 2.11], [9.97, 3.31, 8.76], [9.83, 0.87, 6.1], [6.18, 5.27, 4.66], [0.71, 9.09, 9.65]]}}, "density": {"method": "The volume that VASP's r²SCAN+rVV10 gave after the learned potential's quench.", "known_error": "It was 4% from the measured density (root mean square) in 45 oxide glasses and dense films.", "g_per_cm3": 2.67}, "thermal_conductivity": {"method": "Calculated by the harmonic theory of Allen and Feldman, in r²SCAN+rVV10 without spin, by our plane-wave PAW DFT code. That relaxed the cell's atoms again at its volume, to 0.003 eV/Å, and found its force constants by perturbation theory, at 500 eV and Γ. They were interpolated to 4×4×4 wavevectors, with the long-ranged forces of the Born charges. A mode's diffusivity sums its couplings to the others by the heat flux, and we gave that sum's delta function a Gaussian's standard deviation of 1.6 meV, which is four spacings of the lower half of the modes. The modes have Bose–Einstein statistics, and the structure is frozen at every temperature. Anharmonicity, the long free paths of sound waves, any electrons' heat and a film's interfaces are left out.", "known_error": "It usually reads low, and it failed its check on films. For about 55 bulk oxide glasses at room temperature, it gave a median 0.8 of the measured value, and 0.65 to 1.1 for eight in ten. About a quarter of those were measured as diffusivities, which we multiplied by our own heat capacities. For 19 oxide and nitride films the median was 0.8 too, but that range was 0.5 to 1.6, and it predicted the changes between one laboratory's films no better than assuming none. In–Zn and In–Ga–Zn oxides read 0.45 to 0.75, and no oxide of Hf or Zr could be checked. Other temperatures are nearly unchecked, and the cold values can be much lower still, as Si₃N₄'s was at 100 K.", "at_300_k_w_per_m_k": 1.1, "along_x_y_and_z_at_300_k_w_per_m_k": [1.18, 0.974, 1.14], "by_temperature_w_per_m_k": {"100 K": 0.479, "150 K": 0.712, "200 K": 0.882, "250 K": 1.01, "300 K": 1.1, "400 K": 1.22, "500 K": 1.29, "600 K": 1.34}}, "dielectric_response": {"method": "Perturbation theory in r²SCAN+rVV10 by our DFT code, on a shifted 2×2×2 mesh, with the ions' part from the harmonic modes at Γ. One soft mode can dominate that part in a cell.", "known_error": "These weren't themselves checked against measurements. In 356 oxide cells both constants were a median 2% above those of a method in VASP, whose static constant erred by about 25% against measured oxides. That one was 1.6 to 1.8 times too high for five of nine films with much La or Zr, and only 0.4 to 0.6 of the four highest measured constants, those of Nb₂O₅, SrTa₂O₆, LaLuO₃ and a bismuth borate.", "electronic_dielectric_constant": 2.59, "static_dielectric_constant": 5.78, "mean_born_charges_e": {"Al": 2.71, "N": -2.05, "O": -1.74, "Si": 3.18}}, "run_times": ["r²SCAN+rVV10 relaxation, perturbation theory with a field and Allen–Feldman sums in our DFT code (96 atoms): 366 s on 16 vCPUs (AMD EPYC)."]}